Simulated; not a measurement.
{"formula": "Bi25GaO39", "space_group": "P1", "property": "point defect", "of": {"defect": "Cl on O's site", "site": ["O", "1a", 0.1558, 1.0021, 0.7067]}, "method": {"name": "r²SCAN supercell at one k-point, searched from several starting structures in PBEsol, corrected for its size, and set against HSE06's band edges", "program": "VASP 6.6.1, with our DFT code for the band edges and the permittivity, and pydefect 0.10.1 for the correction"}, "notes": ["Charges from +1 to −1 were calculated, in a supercell of 130 atoms whose images lie 10.2 Å apart. There, at one mean-value k-point, away from Γ, VASP relaxed 13 defect structures with PBEsol, and then, with r²SCAN, the best at each charge that the defect held. A relaxation stops, often at its first step in the second functional, once it is predicted to gain under 4 meV more in the first or 8 meV in the second, and that gain is counted. One that runs out of steps may have up to 50 meV left. The size correction (after Kumagai and Oba) uses a static permittivity of 38 to 48 by axis. Of three sites it is on the one that is lowest at a charge of +1, by 0.03 and 0.90 eV in PBEsol. Its other charges were started only there, and on another site its levels may differ. Of the 39 sites that O has, only three were calculated.", "But for a few atoms, the crystal's cell is nearly 2 copies of a smaller one. The smaller cell's bands and phonon branches are folded into this one's zone, so a gap may be direct, or a state or mode lie at Γ, only by that folding.", "Only the nearest neighbours are listed, so longer bonds may be left out. In such a compound of Bi, HSE06's gap may be too wide as well as too narrow, and the levels' depths err with it. The edges' error also passes into the formation energies of charged states, and of those with a shallow or localised carrier.", "The remaining notes are on the crystal's structure and ground state.", "With spin–orbit coupling a gap in r²SCAN is usually too narrow, so it needn't be nearer the real one than the gap without."], "caution": "The crystal's structure or ground state is in some doubt; see the notes after the results.", "structure": {"cell": {"a": 8.879, "b": 8.917, "c": 14.404, "alpha": 90.49, "beta": 90.35, "gamma": 109.78}, "sites": [["Bi", "1a", 0, 0, 0], ["Bi", "1a", -0.0093, 0.3274, 0.5182], ["Bi", "1a", 0.0312, 0.6745, 0.6737], ["Bi", "1a", 0.094, 0.6238, 0.9245], ["Bi", "1a", 0.1637, 0.8296, 0.1884], ["Bi", "1a", 0.2048, 0.1954, 0.3286], ["Bi", "1a", 0.2458, 0.0747, 0.5759], ["Bi", "1a", 0.2575, 0.734, 0.435], ["Bi", "1a", 0.2844, 0.4213, 0.7579], ["Bi", "1a", 0.3459, 0.0473, 0.8391], ["Bi", "1a", 0.3502, 0.3806, 0.0089], ["Bi", "1a", 0.4443, 0.594, 0.237], ["Bi", "1a", 0.4908, 0.8289, 0.6709], ["Bi", "1a", 0.4948, 0.4823, 0.5016], ["Bi", "1a", 0.5032, 0.8379, 0.0175], ["Bi", "1a", 0.5411, 0.1866, 0.167], ["Bi", "1a", 0.593, 0.1214, 0.4161], ["Bi", "1a", 0.6543, 0.3284, 0.6891], ["Bi", "1a", 0.7102, 0.6765, 0.8521], ["Bi", "1a", 0.7547, 0.257, 0.9379], ["Bi", "1a", 0.7982, 0.9295, 0.247], ["Bi", "1a", 0.8206, 0.867, 0.5095], ["Bi", "1a", 0.8438, 0.5477, 0.3373], ["Bi", "1a", 0.9154, 0.0828, 0.7451], ["Bi", "1a", 0.9961, 0.3606, 0.1574], ["Ga", "1a", 0.7668, 0.6047, 0.0902], ["O", "1a", 0.0086, 0.1058, 0.2107], ["O", "1a", 0.0166, 0.6088, 0.4567], ["O", "1a", 0.09, 0.3192, 0.0326], ["O", "1a", 0.1558, 1.0021, 0.7067], ["O", "1a", 0.1846, 0.6669, 0.7815], ["O", "1a", 0.1971, 0.1494, 0.9042], ["O", "1a", 0.211, 0.6635, 0.2725], ["O", "1a", 0.2583, 0.7239, 0.5929], ["O", "1a", 0.2652, 0.8326, 0.9738], ["O", "1a", 0.274, 0.3154, 0.5927], ["O", "1a", 0.2945, 0.357, 0.2209], ["O", "1a", 0.3094, 0.035, 0.2794], ["O", "1a", 0.3195, 0.5284, 0.4202], ["O", "1a", 0.3334, 0.5278, 0.9015], ["O", "1a", 0.3853, 0.6059, 0.0924], ["O", "1a", 0.4484, 0.2858, 0.4044], ["O", "1a", 0.4572, 0.2952, 0.7886], ["O", "1a", 0.4773, 0.9274, 0.148], ["O", "1a", 0.4813, 0.0995, 0.604], ["O", "1a", 0.4893, 0.5909, 0.7082], ["O", "1a", 0.52, 0.1123, 0.9623], ["O", "1a", 0.5749, 0.8025, 0.537], ["O", "1a", 0.652, 0.5077, 0.1947], ["O", "1a", 0.6656, 0.5053, 0.9823], ["O", "1a", 0.6897, 0.6434, 0.404], ["O", "1a", 0.688, 0.1842, 0.2799], ["O", "1a", 0.7022, 0.1613, 0.7723], ["O", "1a", 0.7578, 0.3299, 0.4711], ["O", "1a", 0.7689, 0.2241, 0.0926], ["O", "1a", 0.7829, 0.819, 0.0941], ["O", "1a", 0.7695, 0.8501, 0.7222], ["O", "1a", 0.8127, 0.5292, 0.7844], ["O", "1a", 0.8247, 0.0418, 0.919], ["O", "1a", 0.8202, 0.0214, 0.4028], ["O", "1a", 0.8837, 0.0989, 0.5922], ["O", "1a", 0.9582, 0.7959, 0.2854], ["O", "1a", 0.9575, 0.7942, 0.9038], ["O", "1a", 0.9662, 0.4203, 0.6475], ["O", "1a", 0.972, 0.5912, 0.0987]], "relaxed_in": "r²SCAN", "starting_structure": "a calculated one from the Materials Project"}, "values": {"host_band_gap_eV": 3.42, "stable_charges": [1, -1], "transition_levels": [{"charges": "+1/-1", "above_valence_band_eV": 2.85, "below_conduction_band_eV": 0.58}], "formation_energy_with_fermi_level_at_valence_band_top_eV": {"+1": -0.7, "0": 2.39, "-1": 4.99}, "formation_energy_with_fermi_level_in_mid_gap_eV": 1.01, "growth_for_these_energies": {"favours_the_defect": "most", "chemical_potentials_from_elements_at_0_K_eV": {"Cl": -2.27, "O": -2.14}, "in_equilibrium_with": ["elemental Bi", "solid Bi₂O₃ from the Materials Project", "solid Bi₂₄O₃₁Cl₁₀ from the Materials Project"]}, "capture_of_a_carrier": {"charge_before": -1, "captures": "hole", "zero_phonon_line_eV": 2.6, "relaxation_energy_eV": 0.68, "mean_phonon_energy_meV": 41, "huang_rhys_factor": 16.6, "classical_barrier_to_nonradiative_capture_eV": 1.35, "emission_peak_if_radiative_eV": 1.92, "emission_width_at_300_K_eV": 0.48}}, "ground_state": {"method": "r²SCAN", "program": "our DFT code", "energy_above_hull_meV_per_atom": 3, "magnetic_order": "none"}, "notes_on_the_results": {"notes": ["Aligned by the mean electrostatic potential, HSE06's valence-band top lies 0.49 eV below r²SCAN's, and its conduction-band bottom 0.19 eV above r²SCAN's, whose gap is 2.74 eV with the supercell's settings. These values leave out spin–orbit coupling, which narrows the ground state's gap by 0.26 eV. Unless it is said below, a deep level stays put while those edges move, so its depth changes by that edge's shift.", "The level (+1/−1) takes more than one electron at once (negative U), and there the charge 0 lies 0.25 eV higher.", "At a charge of +1, it has 4 Bi at 2.70 to 2.90 Å and 5 O at 3.24 to 3.29 Å, where O had 4 Bi at 2.07 to 2.79 Å and 5 O at 3.09 to 3.28 Å. At a charge of −1, it has 4 Bi at 2.78 to 3.04 Å and 5 O at 3.11 to 3.17 Å, where O had 4 Bi at 2.07 to 2.79 Å and 4 O at 3.09 to 3.28 Å, and lies 0.5 Å off the site, and one O atom has moved 0.8 Å away from the defect's site.", "These energies put the crystal 3 meV per atom above its competing phases of other formulas, which is within the functional's error, so it is taken as level with them, which narrows the chemical potentials' range or fixes them.", "At a charge of −1 the defect can capture a hole from the valence-band top, which frees 2.60 eV. The atoms then move, by 4.7 amu^½ Å in mass-weighted distance, and give 0.68 eV to phonons, so the emission peaks at 1.92 eV. Of that relaxation, 0.18 eV is the correction for the cell's size, mostly for the ions' polarisation beyond it. The motion and its forces are only those within the cell. By the forces that set off that motion, the phonons' mean energy is 41 meV, and so the Huang–Rhys factor is 17. That makes the band 0.39 eV wide at half its height in the cold, and 0.48 eV at 300 K. The two states' parabolas cross 1.3 eV up, which is the classical barrier to capture without light. Any error in HSE06's gap passes into these energies. This capture is at the level (0/−1), 2.60 eV above the valence-band top and 0.83 eV below the conduction-band bottom. That isn't among the levels above, since the state at a charge of 0 misses being stable by 0.25 eV where it comes nearest. In that state, with one unpaired electron and 52% of the atoms' spin on one Bi, it has 4 Bi at 2.81 to 2.90 Å and 5 O at 3.13 to 3.26 Å, where O had 4 Bi at 2.07 to 2.79 Å and 4 O at 3.09 to 3.28 Å, and lies 0.3 Å off the site. Stiff modes rule the phonons' mean energy, so the Huang–Rhys factor is a lower bound. The hole is taken from its band's edge, though by this method it first traps itself in this crystal, by 0.43 eV, which would lower the zero-phonon line by as much. In our tests in GaN, this method's emission peaks were 0.15 to 0.9 eV too low.", "Cl₂ and O₂ are taken as no richer than at 1000 K and 1 bar, and all else is at 0 K. With the Fermi level less than 0.70 eV above the valence-band top its energy is below zero, so it would form until it had pushed the Fermi level back.", "The remaining notes are on the crystal's structure and ground state.", "The ground state's band edges weren't searched for again with spin–orbit coupling, so its gap with that may be too wide.", "Without spin–orbit coupling, a wide gap in r²SCAN of an oxide of Bi is typically within about 10% of the measured edge of absorption."], "on_the_method": {"known_error": "Twenty donors' levels were 0.15 eV from measured ones on average, but the seven deeper than 0.1 eV were 0.4 off and the worst 1.4; formation energies were 0.5 eV off for Schottky and Frenkel pairs, nearly all in halides, and a like calculation of neutral oxygen vacancies was 0.8 eV off."}}, "run_times": {"this_property": ["Our DFT code, r²SCAN single point (65 atoms, 12 k-points): 31 s on 16 vCPUs (AMD EPYC).", "Our DFT code, HSE06 single point with band energies (65 atoms, 6 k-points, bands at 1 k-point): 9.2 min on 32 vCPUs (AMD EPYC).", "Our DFT code, r²SCAN single point with band energies (65 atoms, 18 k-points, bands at 4 k-points): 32 s on 16 vCPUs (AMD EPYC).", "Our DFT code, r²SCAN DFPT Γ-point phonons, permittivity and Born charges with their ground state (65 atoms, 18 k-points, further k-points of its own for the field's response): 2.3 h on 16 vCPUs (AMD EPYC).", "pydefect, finite-size charge corrections, 19 runs: 2 to 17 s each on 4 vCPUs (AMD EPYC), summing to 92 s.", "Its runs, timed or not, include those on the perfect crystal, and any on an element, but not those behind its hull of competing phases."]}}